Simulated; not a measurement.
{"material": "amorphous Si₁₇Te₆₇Se₁₆", "family": "selector and phase-change alloys", "design": {"base": "Te", "second": "Se", "second_percent": 16, "third": "Si", "third_percent": 17, "fourth": null, "fourth_percent": 0}, "nominal_atomic_percent": {"Se": 16.0, "Si": 17.0, "Te": 67.0}, "method": "A learned potential (a NEP) cooled 6 melts of about 100 atoms (starting temperature 1200 K) at 0.7 K/ps, under 0.3 GPa, and another, PET-MAD, annealed them. r²SCAN+rVV10 then relaxed each glass's atoms and volume at 0 K. The melts were cooled under a load, which was chosen to bring six trial glasses near their measured densities. So fast a quench leaves more disorder than a real glass has, and the composition may really crystallise or unmix. VASP then calculated the cells in r²SCAN+rVV10 at one k-point, without spin. A cell counts as relaxed if no force is over 0.15 eV/Å. A learned potential proposes how the ions follow a strain or a field, and directions in which it slides are pinned. That can leave one cell's modulus a fifth too high. The moduli are Voigt's averages, an upper bound. Neighbours are counted within 0.4 Å of the sum of their covalent radii but not across four-membered rings, and their means are over the atoms. The mean bond length averages each kind of bond's median. The formation energy is from the elements' crystals and molecules, whose runs had their own cutoff and k-meshes, with no correction. The electrons' responses are plain r²SCAN's. The spectrum is of independent electrons on a finer mesh, with the empty bands raised by HSE06's shift. Tauc's line is fitted where α is 100,000 to 400,000 per cm. The index is at 1550 nm, from that spectrum alone. The index leaves out the defects' absorption, below the Tauc gap or under 0.25 eV in r²SCAN. A nearly gapless cell's index can be a fifth from the others'.", "check_against_measurements": {"summary": "Against measurements on chalcogenide films and glasses, this method's mean error, and its root-mean-square error in a change, were: density 3% low and 4% (32 cases, and 1 with no value); Young's modulus 14% low and 20% (32 cases); index 7% high and 11% (18 cases); dielectric constant κ 4% high and 24% (8 cases, and 2 with no value); Tauc gap 22% low and 29% (27 cases). Over amorphous materials of all sorts, they were 1% high and 2% for 50 bond lengths, and 1% high and 13% for 53 coordination numbers. Between like materials the Tauc gap did no better than predicting no change. There were too few cases to judge dielectric constant κ. No formation energy or thermal conductivity was compared.", "properties": {"density": {"bar": "met", "least_change_taken_as_resolved": "10%"}, "Young's modulus": {"bar": "missed, with an error in a change of 20%, against a bar of 13% and 44% for predicting no change", "least_change_taken_as_resolved": "22%"}, "refractive index": {"bar": "missed, with an error in a change of 11%, against a bar of 3.5% and 22% for predicting no change", "least_change_taken_as_resolved": "13%"}, "mean bond length": {"bar": "missed, with an error in a change of 2.7% among films, against a bar of 2% and 22% for predicting no change", "least_change_taken_as_resolved": "4%"}, "mean coordination number": {"bar": "missed, with an error in a change of 13% (15% among films), against a bar of 10% and 69% for predicting no change", "least_change_taken_as_resolved": "17%"}}, "failed": {"Tauc gap, between like materials": "an error in a change of 29%, against a bar of 9% and 24% for predicting no change"}}, "remarks": ["Tauc's line is fitted to the cells' mean r²SCAN spectrum of independent electrons, raised by that much, where α is 100,000 to 400,000 cm⁻¹."], "density_g_per_cm3": {"mean": 4.863, "standard_error": 0.018, "cells": 6}, "youngs_modulus_gpa": {"mean": 16.694, "standard_error": 0.567, "cells": 6}, "refractive_index": {"mean": 3.738, "standard_error": 0.049, "cells": 4}, "tauc_gap_ev": {"mean": 0.739, "standard_error": 0.064, "cells": 4}, "mean_coordination": {"mean": 2.423, "standard_error": 0.013, "cells": 6}, "mean_bond_length_angstrom": {"mean": 2.597, "standard_error": 0.003, "cells": 6}, "formation_energy_ev_per_atom": {"mean": -0.026, "standard_error": 0.003, "cells": 6}, "reuss_lower_bound_on_youngs_modulus_gpa": 14.889, "neighbours": {"Se": {"Si": {"number": 1.927, "median_distance_angstrom": 2.296}, "Te": {"number": 0.073, "median_distance_angstrom": 2.661}}, "Si": {"Se": {"number": 1.814, "median_distance_angstrom": 2.296}, "Si": {"number": 0.059, "median_distance_angstrom": 2.363}, "Te": {"number": 2.127, "median_distance_angstrom": 2.531}}, "Te": {"Si": {"number": 0.54, "median_distance_angstrom": 2.531}, "Te": {"number": 1.567, "median_distance_angstrom": 2.82}}}, "spectrum": {"note": "Near and below the gap it includes the defect states that so fast a quench leaves.", "photon_energy_ev": [0.2, 0.7, 1.2, 1.7, 2.2, 2.7, 3.2, 3.7], "epsilon_2": [0.0, 3.865, 3.892, 8.36, 10.543, 11.322, 10.419, 8.668]}, "notes_on_the_results": {"remarks": ["Cell 1 gave no response to a field. Its gap in r²SCAN is under 0.25 eV, which is too narrow for a finite field.", "Cell 2 gave no response to a field. Its gap in r²SCAN is under 0.25 eV, which is too narrow for a finite field.", "Cell 3 gave no response to a field. Its ε∞ was very uneven or far too large, as a level in the gap can make it, and is left out.", "Cell 4 gave no response to a field. The electrons didn't reach self-consistency.", "HSE06's highest filled and lowest empty levels at Γ, which may be a defect's, lie 0.39, 0.30, 0.52, 0.90 eV apart in the cells. It puts the six levels on each side of the gap 0.34 eV further apart, on average, than r²SCAN does.", "The cells' own indices are 3.871, 3.701, 3.656, 3.762, and those cells' mean density is 4.847 g/cm³.", "These cells' mean spectrum absorbs at the index's wavelength (α is about 40,000 cm⁻¹), so that figure is the real part."]}, "run_times": ["melt and quench on a learned NEP in LAMMPS, and an anneal on PET-MAD-S 1.6, 6 runs (100 atoms): 1,160 to 1,190 s each on 4 vCPUs (AMD EPYC).", "r²SCAN+rVV10 relaxation in VASP, 6 runs (100 atoms): 835 to 2,710 s each on 16 vCPUs (AMD EPYC, Intel Xeon).", "r²SCAN response to a field in VASP, with no result, 3 runs: 162 to 14,499 s each on 16 vCPUs (AMD EPYC).", "r²SCAN+rVV10 elastic constants in VASP, 6 runs (100 atoms): 964 to 1,635 s each on 16 vCPUs (AMD EPYC, Intel Xeon).", "HSE06 levels in VASP, 4 runs (100 atoms): 161 to 298 s each on 16 vCPUs (AMD EPYC, Intel Xeon).", "r²SCAN optical spectrum in VASP, 4 runs (100 atoms): 694 to 1,515 s each on 16 vCPUs (AMD EPYC, Intel Xeon).", "r²SCAN response to a field in VASP (100 atoms): 3,883 s on 16 vCPUs (AMD EPYC).", "r²SCAN+rVV10 force constants in VASP (100 atoms): 752 s on 16 vCPUs (AMD EPYC)."]}